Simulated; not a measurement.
{"fragment": "Mo((CH3)3CN)2(N(CH3)2)2", "formula": "MoC12H30N4", "covered_by": "Si*, 20 in the cell, or 11.4 a nm²", "face": "Mo(110)", "about": "Part of a network of reactions for the thermal atomic layer deposition of Mo on itself. The slab was cut from the crystal at rev-vdW-DF2's lattice (a = 3.149 Å), and is 6.7 Å thick, with its lowest 50% of atoms held. In rev-vdW-DF2's tests of this slab with Cl, CO and an adatom, a finer k-mesh than the energies' moved an energy of adsorption by up to 0.03 eV (1.5%), a wider cell (where the site was the same) by 0.02 eV (0.8%), and more held layers by 0.02 eV (0.9%), where the percentages are of those energies' mean size. ", "method": "Plane-wave PAW DFT in our DFT code. rev-vdW-DF2 made the structures and vibrations, from starts that learned potentials proposed, and r²SCAN+rVV10, optB88-vdW and RPBE are single points on those structures. optB88-vdW is close kin to rev-vdW-DF2, so their agreement shows little. RPBE has no dispersion, so it binds large fragments too weakly, to the slab and to each other. A star marks what is adsorbed. Energies are electronic, with no zero-point energy unless they say so. PET-MAD ran with D3 dispersion. The slab is Mo100, with its lowest 50 atoms held, in a cell of 1.75 nm² by 27.5 Å, with a dipole correction. Its k-mesh is 2×2 shifted for structures and 3×3 for energies, which are extrapolated from a Gaussian smearing of 0.2 eV. Each energy had a search for lower electronic states. rev-vdW-DF2's also tested for a magnet, and the other methods have spin only where it found one. In a bond or a structure the slab's atoms are marked (s) and the layer's (l), and z is from the slab's highest atom under the layer alone. Atoms count as bonded within 1.22 times the sum of their covalent radii plus 0.1 Å, and hollows of different stacking aren't told apart. Wavenumbers are with the slab held still, so by the reduced mass the stretch of a bond to one of its atoms is too low, by up to about half where that atom is much the lighter. The layer is held still too, so the stretch of a heavy atom's bond to one of its light atoms can be several times too low. The layer serves as the surface. Its atoms stay near their places in the lowest arrangement found in which all touch the slab, and none of the slab's moves by over about 1.8 Å. Each energy is taken against that layer alone. Whatever the equation names is added to the whole layer. Whether such a layer would form, or last at a process's temperature, isn't tested here.", "the_layer_alone_in_rev-vdW-DF2": {"copies_by_their_bonds": {"Si to 3 Mo": 12, "Si to 4 Mo": 8}, "contacts_of_bonding_length_between_copies": {"Si–Si": 28}}, "known_errors": ["Against 9 binding energies of H, O and small molecules on Ru, Rh and Ir, derived from measurements, the mean absolute error was 0.33 eV (29% of the mean size) in rev-vdW-DF2, 0.49 (43%) in r²SCAN+rVV10, 0.33 (29%) in optB88-vdW and 0.29 (25%) in RPBE. In rev-vdW-DF2, all of them were too strong. RPBE's error is mostly that of NH₃ and two alkanes, which it binds too weakly or not at all. In rev-vdW-DF2, 7 differences between them of over 0.2 eV (0.61 on average) were 25% off, and 100% had the right sign. So rev-vdW-DF2 missed our pass mark (0.2 eV and 25%, with differences under 50% off and 85% right in sign). Trends between faces are barely tested. No measured case had a halogen, a precursor or a large ligand, or was on Mo or a compound.", "In all 26 whole reactions that were checked against tabulated enthalpies (of metal halides, carbonyls and RuO₄), all four methods put the way from the gaseous precursor to the film too far uphill, by a mean 1.6 to 1.9 eV a molecule (47% to 57% of the mean size). Their spread doesn't show this error, and how it's shared among the steps is unknown.", "That check is of clean faces. Among spectators only two values were checked, water's binding among O on Ru and CO's barrier to burning among O on Rh (with 0.44 of a layer, against the measured 0.5), and the mean absolute error was 0.18 eV (20% of the mean size) in rev-vdW-DF2, 0.33 (37%) in r²SCAN+rVV10, 0.18 (21%) in optB88-vdW and 0.27 (30%) in RPBE. These are too few for a pass.", "A lower arrangement may exist. A fragment that is no step's reactant has seldom had such a start.", "Of 161 random states and tops on covered faces, a search twice as long from another seed found one lower by over 0.1 eV for 29 (18%), by 1.12 eV at most, and only a higher one for 25. It found one for 1 of the 2 that had none.", "In 14 random cases with no spin in the narrower cells, VASP's r²SCAN+rVV10 gave the saddles' heights over their two ends within 0.008 eV of this program's on average (1.0% of their mean size), and 0.04 eV at worst."], "search": "The learned potential PET-MAD relaxed 112 starts, and then 96 changes to the lowest. The starts brought the free molecule down onto the layer, and as that could bond its centre to the surface, 72 more were docked. Another learned potential relaxed the lowest again, with more starts. DFT relaxed 2 of the proposed structures.", "reaction": "Mo((CH3)3CN)2(N(CH3)2)2(g) → Mo((CH3)3CN)2(N(CH3)2)2*", "its_energy_eV": {"covered": {"rev-vdW-DF2": -2.59, "r²SCAN+rVV10": -3.26, "optB88-vdW": -2.64, "RPBE": 1.02, "range": "4.28 eV, 180% of their mean size (0.67 eV without RPBE)", "signs": "differ, but only by RPBE's"}, "clean": {"rev-vdW-DF2": -4.68, "r²SCAN+rVV10": -5.28, "optB88-vdW": -4.69, "RPBE": -0.43}}, "rise_from_the_clean_face_eV": {"rev-vdW-DF2": 2.09, "r²SCAN+rVV10": 2.01, "optB88-vdW": 2.05, "RPBE": 1.45, "range": "0.64 eV, 34% of their mean size (0.08 eV without RPBE)", "signs": "agree"}, "in_rev-vdW-DF2": {"bonded": "Mo to 4 Si; N to 1 Si (×3)", "bonded_on_the_clean_face": "Mo to 4 Mo; N to 1 Mo (×4)", "bonds_to_the_slab_Å": {"Mo1–Si(l)": [2.43, 2.74, 2.88, 3.13], "N15–Si(l)": [1.75], "N29–Si(l)": [1.77], "N34–Si(l)": [1.83]}, "own_bonds_Å": {"C2–C6": 1.54, "C6–C7": 1.54, "C6–C11": 1.53, "Mo1–N15": 2.02, "C6–N15": 1.51, "C16–C20": 1.53, "C20–C21": 1.54, "C20–C25": 1.54, "Mo1–N29": 2.01, "C20–N29": 1.52, "Mo1–N34": 2.53, "C30–N34": 1.47, "N34–C35": 1.48, "Mo1–N43": 2.0, "C39–N43": 1.46, "N43–C44": 1.45}, "bader_charge_e": -2.04, "bader_charges_e": {"Mo1": 1.38, "C2": 0.01, "C6": 0.33, "C7": 0.01, "C11": 0.01, "N15": -1.51, "C16": 0.01, "C20": 0.32, "C21": 0.02, "C25": 0.01, "N29": -1.48, "C30": 0.32, "N34": -1.37, "C35": 0.29, "C39": 0.32, "N43": -1.04, "C44": 0.34}, "work_function_eV": {"the_layer_alone": 5.12, "with_it": 3.83}, "structure_Å": "Mo1 0.00 0.00 3.83; C2 -1.58 -1.35 6.29; H3 -2.37 -0.60 6.39; H4 -1.60 -1.98 7.19; H5 -0.61 -0.83 6.29; C6 -1.79 -2.22 5.04; C7 -0.90 -3.46 5.09; H8 -1.21 -4.19 4.33; H9 -0.97 -3.96 6.07; H10 0.15 -3.20 4.89; C11 -3.26 -2.67 5.08; H12 -3.43 -3.22 6.02; H13 -3.51 -3.35 4.26; H14 -3.96 -1.82 5.06; N15 -1.45 -1.40 3.82; C16 3.04 -2.99 4.94; H17 3.71 -3.10 4.08; H18 2.21 -3.71 4.83; H19 3.61 -3.26 5.85; C20 2.54 -1.55 5.07; C21 1.80 -1.45 6.41; H22 1.42 -0.44 6.58; H23 2.51 -1.68 7.21; H24 0.98 -2.17 6.48; C25 3.77 -0.63 5.19; H26 4.37 -0.97 6.05; H27 4.41 -0.68 4.30; H28 3.49 0.41 5.36; N29 1.65 -1.16 3.90; C30 -3.16 1.20 4.58; H31 -3.43 0.14 4.45; H32 -4.04 1.81 4.31; H33 -2.93 1.40 5.64; N34 -2.00 1.54 3.75; C35 -1.75 2.99 3.92; H36 -0.79 3.28 3.46; H37 -2.55 3.59 3.46; H38 -1.72 3.24 4.99; C39 1.84 2.21 4.99; H40 2.48 1.87 4.17; H41 2.43 2.21 5.93; H42 1.56 3.27 4.78; N43 0.64 1.40 5.11; C44 -0.07 1.78 6.32; H45 0.49 1.45 7.22; H46 -0.16 2.88 6.39; H47 -1.07 1.34 6.36; Si(l) 1.60 -1.46 2.16; Si(l) -2.05 -1.70 2.20; Si(l) 0.65 1.36 1.92; Si(l) -1.89 1.12 1.98"}, "doubts": ["Some of these results are doubtful; see the notes after them."], "notes_on_the_results": {"doubts": ["Mo((CH3)3CN)2(N(CH3)2)2* moves an atom of the slab or the layer by 0.78 Å, so it doesn't simply lie on the face as that was cut."]}, "run_times": ["a search for a fragment's layers with the learned potential PET-MAD (137 atoms): 3,176 s on 16 vCPUs (AMD EPYC).", "anneals by molecular dynamics, and relaxations with a learned potential, and not DFT (120 atoms): 84 s on one shared H100.", "relaxations with a learned potential, and not DFT, 2 runs (120 to 167 atoms): 1 to 73 s each on one shared H100.", "rev-vdW-DF2 relaxation of a slab in our DFT code, 7 runs (120 to 167 atoms): 145 to 1,383 s each on 16 vCPUs (AMD EPYC, Intel Xeon).", "rev-vdW-DF2 single point on a slab in our DFT code, with a search for lower electronic states, 2 runs (120 atoms): 117 to 469 s each on 16 vCPUs (AMD EPYC).", "a search for a fragment's poses with the learned potential PET-MAD (167 atoms): 4,275 s on 16 vCPUs (Intel Xeon).", "a run of our DFT code that needed more memory, 2 runs (120 to 167 atoms): 392 to 422 s each on 16 vCPUs (Intel Xeon).", "rev-vdW-DF2 single point on a slab in our DFT code, with a search for lower electronic states, 2 runs (120 to 167 atoms): 299 to 371 s each on 32 vCPUs (AMD EPYC).", "r²SCAN+rVV10 single point on a slab in our DFT code, with a search for lower electronic states, 2 runs (120 to 167 atoms): 321 to 493 s each on 16 vCPUs (AMD EPYC).", "optB88-vdW single point on a slab in our DFT code, with a search for lower electronic states, 2 runs (120 to 167 atoms): 171 to 592 s each on 16 vCPUs (AMD EPYC, Intel Xeon).", "RPBE single point on a slab in our DFT code, with a search for lower electronic states, 2 runs (120 to 167 atoms): 98 to 180 s each on 16 vCPUs (AMD EPYC, Intel Xeon).", "rev-vdW-DF2 force constants of an adsorbate by finite differences in our DFT code, 8 runs (167 atoms): 1,559 to 8,315 s each on 16 vCPUs (AMD EPYC, Intel Xeon)."]}